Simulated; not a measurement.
{"material": "amorphous SiO₂/largely crystalline HfO₂ with an oxide layer of 50% Ba and 50% Po", "family": "dipole layers between amorphous silica and largely crystalline hafnia", "design": {"dopant": "Ba", "codopant": "Po", "share": 50}, "added_cations_1e14_per_cm2": {"Ba": 3.63, "Po": 3.63}, "method": "Learned potentials made this structure. NEP89 quenched the two films, and PET-MAD relaxed them, and then, with every mass set to 25 u, melted the middle of the stack at 5000 K, held it at 3200 K for 4.5 ps, cooled it to 1400 K in 9 ps and then to 100 K, and relaxed it. r²SCAN at 500 eV (PAW, Γ point, dipole correction) then relaxed it for up to 12 steps, towards 0.12 eV/Å. Atoms tagged 0 stayed where the potentials put them, and those tagged 2 moved as one body. The undoped stacks' and crystalline oxides' values were calculated beforehand in the DFT code, with the same PAW files. A threshold shift is the vacuum step of a blank, which is the same stack with a layer of HfO₂, less this stack's.", "check_against_measurements": "This method missed its check: for six elements, differences between mean shifts were 0.32 V off, where 0.25 was allowed and predicting no change gives 0.44. That supports a large change's direction, and not its size. The other quantities are unchecked. No measured shift was compared for Ba. No measured shift was compared for Po.", "limits": "There is no silicon channel, gate metal or fixed charge, and the layer was put at the interface by hand. The potentials have no explicit long-range electrostatics. PET-MAD's energies favour large dipoles more than r²SCAN's do, so it probably exaggerates differences between layers. The slab's free faces can set its gap. The melt's height is fixed by an assumed volume for each oxide, which the added thickness mostly repeats.", "note": "This is one small glass. Its step scatters from glass to glass by 0.6 to 1.2 V, depending on the layer, so only the mean of many is a prediction. A state's shares are as the DFT code divides it among the atoms, and another division would give other shares.", "zero_of_the_shifts": "The blank only adds HfO₂ to HfO₂, which should shift nothing, yet its vacuum step lies 0.26 ± 0.05 V from that of the stack with no layer, for an unknown cause. So the zero of these shifts is unsure by about that much, and those from the blank were mostly more negative than the measured ones.", "threshold_shift_of_all_cells_V": {"mean": -1.152, "standard_error": 0.073, "cells": 127, "mean_from_the_stack_with_no_layer": -0.888}, "r2SCAN": {"vacuum_step_hafnia_less_silica_eV": -0.84, "slab_gap_eV": 3.051, "highest_filled_state_shares": {"O": 0.88, "Si": 0.01, "Hf": 0.02, "Ba": 0.01, "Po": 0.08}, "lowest_empty_state_shares": {"O": 0.47, "Si": 0.04, "Hf": 0.02, "Ba": 0.01, "Po": 0.47}, "threshold_shift_V": -0.176, "largest_force_left_eV_per_angstrom": 0.102, "dopants": {"Ba": {"effective_coordination_number": 6.62, "oxygen_bond_angstrom": 2.772, "share_of_its_oxygens_on_Si": 0.26, "share_of_its_oxygens_on_Hf": 0.83}, "Po": {"effective_coordination_number": 4.46, "oxygen_bond_angstrom": 2.143, "share_of_its_oxygens_on_Si": 0.44, "share_of_its_oxygens_on_Hf": 0.61}}, "Si_O_Si_bridges": 43, "oxygens_on_one_Si": 10, "O_O_bonds": 0}, "structure_from_the_learned_potentials": {"cell_angstrom": [10.5, 10.5, 30.0], "elements": "O Si O O O Si Si Si Si O O Si O O O O Si O O O O O O Si O Si O O O O O Si O O O O Si O O Si O O Si O Si Si O O O Si Si Si Si O Si Si O Si O O O Si Si O O O O O O O O O O Hf O O O Hf Hf Hf O O O Hf O O O O Hf Hf Hf Hf O Hf Hf O O O O O Hf Hf O O O Hf Hf Hf O O O O O O O Hf O O O O O O O Hf O O Hf Hf Hf O O Hf O O O O Hf O O O O O O Hf O O Ba O O Ba Ba Po Po Ba O Po O O O O O O O Po", "tags": "10011101111111000001100011010111011110101011100001010001110100000111000122221112212121111111212211222121222122221112111221121212211122112211221211111111111111111111", "positions_angstrom": [[5.122, 0.316, 11.554], [4.524, 10.298, 5.966], [1.972, 4.996, 6.512], [3.155, 10.305, 9.978], [0.759, 2.263, 12.809], [4.623, 1.851, 11.76], [3.104, 3.962, 7.082], [1.197, 3.787, 12.3], [5.738, 9.354, 11.191], [10.401, 4.698, 11.992], [9.351, 1.816, 17.785], [10.144, 6.291, 12.216], [1.994, 10.138, 12.315], [7.439, 2.847, 10.378], [4.598, 0.019, 7.604], [3.506, 0.895, 5.303], [0.924, 6.164, 6.977], [7.426, 4.479, 6.359], [9.435, 8.549, 8.676], [1.908, 4.465, 13.584], [7.101, 4.079, 18.841], [1.912, 10.171, 6.907], [0.801, 6.593, 8.546], [9.848, 1.529, 6.31], [9.275, 8.188, 17.055], [7.414, 5.412, 12.329], [3.828, 8.836, 5.742], [8.242, 1.274, 12.296], [4.62, 3.964, 6.415], [3.515, 1.992, 12.907], [4.076, 5.592, 10.892], [0.096, 7.748, 9.478], [3.237, 8.404, 8.26], [5.916, 2.52, 12.517], [5.164, 8.044, 11.99], [2.124, 5.298, 16.09], [2.18, 9.376, 10.936], [7.57, 10.186, 7.559], [7.955, 3.922, 12.763], [2.565, 8.672, 6.786], [0.917, 9.046, 10.0], [9.697, 3.078, 6.717], [7.445, 2.616, 11.977], [7.298, 9.38, 11.462], [3.894, 6.931, 11.821], [2.15, 1.126, 6.186], [9.974, 0.565, 7.623], [9.91, 5.659, 6.593], [6.497, 2.114, 6.946], [3.462, 4.238, 10.17], [7.138, 0.727, 6.376], [8.553, 10.392, 11.494], [8.919, 4.444, 7.065], [8.658, 4.427, 8.683], [4.135, 9.626, 8.889], [7.343, 4.263, 9.59], [5.456, 9.085, 9.626], [1.652, 4.07, 15.16], [6.092, 4.233, 8.561], [9.608, 9.638, 12.458], [2.488, 2.455, 7.082], [8.942, 10.105, 8.441], [6.124, 3.7, 7.018], [1.508, 7.546, 6.303], [8.492, 1.073, 5.531], [7.198, 5.418, 10.711], [8.885, 0.229, 9.953], [10.05, 6.95, 10.748], [3.309, 4.565, 8.547], [6.03, 0.002, 5.43], [0.724, 1.404, 5.453], [4.329, 2.846, 10.484], [3.623, 2.741, 22.879], [5.373, 3.858, 23.161], [0.126, 5.268, 22.679], [5.367, 5.228, 24.63], [3.07, 6.674, 19.322], [7.227, 10.464, 20.526], [8.87, 7.982, 19.183], [7.126, 1.274, 24.27], [7.124, 0.018, 22.688], [9.066, 10.496, 15.358], [1.872, 10.478, 24.642], [7.06, 5.517, 20.488], [7.121, 7.992, 22.871], [5.359, 9.818, 21.006], [1.836, 9.223, 21.015], [0.865, 9.205, 14.871], [0.152, 9.691, 16.776], [3.506, 0.162, 20.489], [10.455, 5.34, 20.534], [3.845, 5.255, 20.516], [3.612, 5.268, 22.679], [8.676, 2.817, 19.38], [8.877, 3.856, 23.163], [8.87, 5.231, 24.631], [1.708, 1.292, 20.344], [8.776, 6.583, 20.835], [8.879, 10.479, 24.64], [5.374, 10.479, 24.643], [5.371, 9.109, 23.171], [1.908, 8.178, 19.109], [3.62, 0.017, 22.687], [0.478, 7.043, 13.323], [0.126, 2.741, 22.881], [3.617, 6.52, 24.264], [1.874, 3.859, 23.167], [0.176, 0.129, 20.629], [0.125, 0.019, 22.683], [0.12, 7.993, 22.874], [5.377, 2.421, 24.69], [1.866, 7.672, 24.694], [8.808, 4.034, 21.063], [4.18, 4.3, 18.681], [5.447, 4.062, 21.078], [3.625, 1.272, 24.27], [8.928, 9.263, 21.014], [0.17, 9.642, 18.857], [7.333, 9.309, 18.968], [1.876, 2.421, 24.697], [5.371, 7.669, 24.692], [9.046, 1.289, 20.61], [0.272, 6.983, 19.408], [7.118, 6.522, 24.259], [7.676, 3.044, 15.762], [7.116, 5.267, 22.675], [5.508, 7.383, 14.358], [8.872, 9.109, 23.166], [0.126, 1.27, 24.271], [6.847, 1.654, 19.466], [2.66, 2.788, 15.382], [9.342, 2.026, 15.858], [7.128, 2.742, 22.876], [8.867, 7.671, 24.691], [6.101, 5.75, 13.142], [1.865, 4.494, 20.903], [1.869, 9.109, 23.167], [3.619, 7.992, 22.88], [3.406, 9.539, 18.908], [0.802, 1.03, 16.227], [1.87, 5.229, 24.641], [8.875, 2.422, 24.697], [4.135, 1.723, 19.418], [0.12, 6.523, 24.264], [5.416, 6.583, 20.503], [0.095, 3.649, 15.505], [5.239, 3.849, 14.791], [1.683, 8.278, 17.076], [3.688, 6.616, 13.387], [5.307, 7.796, 18.061], [1.794, 2.866, 18.206], [2.118, 7.448, 15.106], [9.032, 8.734, 14.242], [8.542, 5.51, 16.556], [2.062, 3.893, 10.928], [1.97, 1.002, 13.965], [2.772, 7.866, 11.153], [4.002, 8.304, 15.407], [10.137, 4.191, 18.902], [6.953, 8.739, 14.26], [7.551, 6.579, 18.681], [8.585, 6.43, 12.781], [6.03, 6.234, 15.816], [5.486, 2.776, 18.359]]}, "structure_after_r2SCAN": {"cell_angstrom": [10.5, 10.5, 30.0], "elements": "O Si O O O Si Si Si Si O O Si O O O O Si O O O O O O Si O Si O O O O O Si O O O O Si O O Si O O Si O Si Si O O O Si Si Si Si O Si Si O Si O O O Si Si O O O O O O O O O O Hf O O O Hf Hf Hf O O O Hf O O O O Hf Hf Hf Hf O Hf Hf O O O O O Hf Hf O O O Hf Hf Hf O O O O O O O Hf O O O O O O O Hf O O Hf Hf Hf O O Hf O O O O Hf O O O O O O Hf O O Ba O O Ba Ba Po Po Ba O Po O O O O O O O Po", "tags": "10011101111111000001100011010111011110101011100001010001110100000111000122221112212121111111212211222121222122221112111221121212211122112211221211111111111111111111", "positions_angstrom": [[5.101, 0.327, 11.565], [4.524, 10.298, 5.966], [1.972, 4.996, 6.512], [3.157, 10.325, 9.96], [0.763, 2.296, 12.831], [4.645, 1.881, 11.762], [3.104, 3.962, 7.082], [1.202, 3.795, 12.261], [5.744, 9.384, 11.183], [10.414, 4.731, 11.988], [9.538, 1.986, 17.641], [10.154, 6.32, 12.24], [1.996, 10.194, 12.292], [7.449, 2.856, 10.362], [4.598, 0.019, 7.604], [3.506, 0.895, 5.303], [0.924, 6.164, 6.977], [7.426, 4.479, 6.359], [9.435, 8.549, 8.676], [1.99, 4.517, 13.472], [7.297, 4.314, 18.688], [1.912, 10.171, 6.907], [0.801, 6.593, 8.546], [9.848, 1.529, 6.31], [9.407, 8.366, 16.807], [7.429, 5.439, 12.296], [3.828, 8.836, 5.742], [8.295, 1.307, 12.282], [4.62, 3.964, 6.415], [3.559, 2.07, 12.912], [4.035, 5.599, 10.893], [0.108, 7.761, 9.476], [3.237, 8.404, 8.26], [5.962, 2.513, 12.503], [5.191, 8.05, 11.962], [2.05, 5.595, 15.908], [2.179, 9.409, 10.925], [7.57, 10.186, 7.559], [7.978, 3.952, 12.73], [2.565, 8.672, 6.786], [0.934, 9.064, 9.969], [9.697, 3.078, 6.717], [7.48, 2.635, 11.957], [7.299, 9.431, 11.466], [3.905, 6.949, 11.81], [2.15, 1.126, 6.186], [9.974, 0.565, 7.623], [9.91, 5.659, 6.593], [6.497, 2.114, 6.946], [3.454, 4.235, 10.162], [7.138, 0.727, 6.376], [8.576, 10.417, 11.478], [8.919, 4.444, 7.065], [8.658, 4.427, 8.683], [4.135, 9.626, 8.889], [7.342, 4.27, 9.58], [5.462, 9.099, 9.62], [1.692, 4.247, 15.063], [6.092, 4.233, 8.561], [9.639, 9.656, 12.407], [2.488, 2.455, 7.082], [8.942, 10.105, 8.441], [6.124, 3.7, 7.018], [1.508, 7.546, 6.303], [8.492, 1.073, 5.531], [7.214, 5.444, 10.681], [8.878, 0.253, 9.933], [10.102, 6.992, 10.779], [3.309, 4.565, 8.547], [6.03, 0.002, 5.43], [0.724, 1.404, 5.453], [4.358, 2.874, 10.48], [3.81, 2.966, 22.72], [5.56, 4.082, 23.001], [0.313, 5.493, 22.519], [5.553, 5.453, 24.47], [3.26, 6.936, 19.176], [7.41, 10.693, 20.371], [9.058, 8.191, 19.08], [7.312, 1.5, 24.111], [7.31, 0.243, 22.529], [9.071, 10.665, 15.265], [2.058, 10.703, 24.483], [7.238, 5.74, 20.343], [7.307, 8.217, 22.712], [5.542, 10.031, 20.814], [2.011, 9.435, 20.848], [0.889, 9.398, 14.727], [0.232, 9.891, 16.647], [3.684, 0.38, 20.334], [10.636, 5.557, 20.375], [4.02, 5.498, 20.358], [3.798, 5.493, 22.52], [8.853, 3.029, 19.227], [9.063, 4.081, 23.004], [9.056, 5.456, 24.471], [1.867, 1.492, 20.164], [8.964, 6.815, 20.693], [9.065, 10.704, 24.481], [5.56, 10.704, 24.484], [5.557, 9.334, 23.011], [2.077, 8.414, 18.948], [3.807, 0.242, 22.527], [0.466, 7.034, 13.397], [0.312, 2.966, 22.722], [3.803, 6.744, 24.105], [2.06, 4.084, 23.008], [0.346, 0.339, 20.485], [0.311, 0.244, 22.523], [0.306, 8.218, 22.715], [5.564, 2.646, 24.53], [2.052, 7.897, 24.534], [8.995, 4.254, 20.899], [4.328, 4.556, 18.526], [5.631, 4.277, 20.878], [3.811, 1.497, 24.111], [9.111, 9.474, 20.863], [0.286, 9.831, 18.708], [7.571, 9.569, 18.793], [2.062, 2.646, 24.538], [5.558, 7.894, 24.533], [9.234, 1.508, 20.452], [0.455, 7.19, 19.238], [7.305, 6.747, 24.1], [7.707, 3.167, 15.719], [7.302, 5.492, 22.515], [5.576, 7.434, 14.309], [9.058, 9.334, 23.007], [0.312, 1.495, 24.111], [7.015, 1.912, 19.381], [2.729, 3.041, 15.428], [9.387, 2.201, 15.715], [7.314, 2.967, 22.717], [9.053, 7.896, 24.532], [6.098, 5.77, 13.081], [2.041, 4.726, 20.72], [2.056, 9.334, 23.008], [3.805, 8.217, 22.721], [3.556, 9.792, 18.723], [0.873, 1.211, 15.924], [2.056, 5.454, 24.481], [9.061, 2.647, 24.538], [4.303, 1.979, 19.337], [0.306, 6.748, 24.104], [5.601, 6.812, 20.368], [0.127, 3.832, 15.371], [5.262, 3.883, 14.72], [1.786, 8.509, 16.926], [3.704, 6.662, 13.384], [5.497, 8.068, 17.953], [1.963, 3.108, 18.109], [2.199, 7.599, 14.986], [9.083, 8.858, 14.249], [8.609, 5.65, 16.454], [2.039, 3.849, 10.87], [1.995, 1.04, 13.947], [2.781, 7.903, 11.173], [4.113, 8.398, 15.33], [10.296, 4.423, 18.735], [7.019, 8.786, 14.249], [7.717, 6.828, 18.55], [8.586, 6.464, 12.764], [6.101, 6.3, 15.759], [5.649, 3.028, 18.289]]}, "run_times": ["melt and quench of 2 cells with the learned potential PET-MAD, 64 runs (164 atoms): 2,503 to 6,316 s each on 4 vCPUs (AMD EPYC, Intel Xeon).", "r²SCAN relaxation, 127 runs (164 atoms): 469 to 2,619 s each on 16 vCPUs (AMD EPYC, Intel Xeon).", "HSE06 single point, 4 runs (164 atoms): 750 to 1,124 s each on 16 vCPUs (AMD EPYC, Intel Xeon)."]}